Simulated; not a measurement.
{"formula": "NbN", "space_group": "P-62m", "property": "orbital make-up of the electronic states", "method": {"name": "r²SCAN, with Löwdin's projections of the states", "program": "our DFT code", "known_error": "In our tests on 61 crystals, our DFT code and VASP agreed within 0.05 eV on a centre and 1 point on a share nine times in ten, but another choice of orbitals often changes a share by 10 to 60% of itself, and typically moves a centre by 0.1 eV, or by 0.3 for an early metal's d and 0.7 for a metal's p."}, "notes": ["Our DFT code projects the states on free atoms' orbitals, made orthogonal by Löwdin's method, and our own script averages over energy, so counts and shares are approximate.", "A shell's centre is the mean energy of the middle 80% of its filled states, over all its element's atoms, and its marks are the means around their 10% and 90% points. Its count includes its share of the bonds, so a formally empty shell has one too.", "What a shell has below the lowest energy that is counted, as in the 2s bands of N, O and F, is left out, so its count can be short.", "Energies are from the Fermi level, and states are counted down to −12 eV. A shell may have gaps between its marks, so its centre is a mean and needn't be a level. Weight in a distant band can pull a mark far out, and the centre too.", "Densities of states are of both spins, and are converged to about 5%, except beside narrow peaks and in dips. Those at the Fermi level are averaged over about 0.1 eV, so beside a steep edge they take in its tail.", "The rest of the states lies in shells that aren't named, such as most elements' outer s, or in no orbital, as between the atoms. Most metals' empty p shells aren't projected on, so their neighbours' counts and shares take in part of that weight."], "values": {"filled_shells": {"Nb 4d": {"electrons_per_atom": 3.5, "centre_eV": -4.33, "lower_mark_eV": -7.6, "upper_mark_eV": -1.5}, "N 2p": {"electrons_per_atom": 4.0, "centre_eV": -5.84, "lower_mark_eV": -7.7, "upper_mark_eV": -3.7}}, "states_at_the_fermi_level_per_eV_per_atom": 0.12, "mean_states_per_eV_per_atom_in_ranges_from_the_fermi_level": {"−1.5 to 0 eV": 0.13, "−0.3 to 0 eV": 0.084, "0 to 0.3 eV": 0.2, "0 to 1.5 eV": 0.53}, "shares_at_the_fermi_level_percent": {"Nb 4d": 81, "N 2p": 12, "the rest": 7}, "states_at_the_fermi_level_per_eV_per_atom_of_its_element": {"Nb 4d": 0.19, "N 2p": 0.027}}, "structure": {"cell": {"a": 5.225, "c": 2.909}, "sites": [["Nb", "1a", 0, 0, 0], ["Nb", "2d", "1/3", "2/3", 0.5], ["N", "3f", 0.3907, 0, 0]], "relaxed_in": "r²SCAN", "starting_structure": "a calculated one from the Alexandria database"}, "ground_state": {"method": "r²SCAN", "program": "our DFT code", "energy_above_hull_meV_per_atom": 0, "magnetic_order": "none"}, "notes_on_the_results": {"notes": ["Within 1.5 eV of the Fermi level the density of states, per eV and atom and averaged over about 0.1 eV, is highest (0.88) at +1.05 eV. Within 1.5 eV of the Fermi level it is lowest (0.076) at −0.35 eV."]}, "run_times": {"this_property": ["Our DFT code, r²SCAN single point with density of states (6 atoms, 768 k-points, 5,175-point k-mesh for the density of states): 30 s on 4 vCPUs (AMD EPYC)."]}}